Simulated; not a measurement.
{"subject": "A step of wet etching: the Ge–O bond of Ge(OH)₂F–OGe(OH)₃, attacked in water by H₃PO₄, with 3 further water molecules", "context": "The cluster is a free molecule that stands for one site of GeO₂, with no lattice to hold it. The etchant is met in hot phosphoric acid. Clusters and etchants are crossed systematically, so this needn't be a workable etch, and one step's rate isn't a film's etch rate.", "cluster_smiles": "[OH][Ge]([OH])([OH])[O:2][Ge:1]([OH])([OH])[F]", "etchant_smiles": "[OH:3]P(O)(O)=O", "numbered_atoms": "1 is the centre, 2 leaves it, and 3 or an atom like it attacks. Protons on N, O, S and halogens are free to move, so the names are of the starting forms.", "total_charge": 0, "method": {"search": "A learned potential (OrbMol-v2), with a correction for the solvent that we fitted to DFT, searched at random for the complexes, intermediates and saddles, with protons passing directly or by way of the other molecules. It kept only paths on which the named etchant breaks the named bond, though a water may bind the centre too, and which leave the cluster's other bonds whole. So an attack by another of the molecules, on another bond or on a capping group may be faster. Most of that search ran on a quicker network that we taught to copy the potential, which then refined the lowest. All structures are closed shells, so no path by way of radicals, or of the solid's own electrons and holes, was searched.", "structures_and_vibrations": "B3LYP-D4 in PySCF, in a C-PCM continuum of water with SMD's radii (but at least 2 Å for metals), then converged the lowest candidates, followed each saddle downhill to both its ends by relaxations in short steps, and gave the vibrations, by differences of its forces. Its basis is def2-SVP on H to F, and def2-TZVP on heavier atoms without the main groups' f functions, with diffuse functions on N, chalcogens and halogens. Every structure, vibration and energy here is from DFT or beyond. ", "energies": "Final energies are single points by PySCF, in the def2-TZVPD basis with density fitting, in SMD's continuum of water at 25 °C, with SMD18's radii for Br and I and at least 2 Å for each metal. Elements past Kr have def2's scalar-relativistic core potentials, and there is no other relativity, no spin–orbit coupling and no counterpoise correction. The second continuum is C-PCM, with 1.2 times the van der Waals radii (1.32 Å for H, and at least 2.4 Å for metals) and no surface tensions. The values in a vacuum are on the same structures. There most ions with two or more negative charges don't bind their last electrons, which only the basis holds in. CCSD(T) is a composite estimate of its basis limit in a vacuum, with ωB97M-V's solvation energy added: Hartree–Fock in quadruple zeta, MP2's correlation extrapolated from triple and quadruple zeta (both by PySCF), and Psi4's DLPNO-CCSD(T) less its local MP2 in triple zeta, with its normal cut-offs, but for a tight one on pairs and looser ones on triples. The bases are jun-cc-pV(n+d)Z for H, B to F and Al to Cl, cc-pwCVnZ for the d block, and aug-cc-pwCVnZ less its highest diffuse shell for the heavier p block, with core potentials from Cu on. The d block's outer cores and the heavier p block's d shells are correlated, and other cores are frozen. On 14 small reactions of ours, the local approximation was 0.014 eV (0.6% of their mean size) from canonical CCSD(T) on average, and at most 0.04 eV (3%), and bound every complex a little too weakly.", "charges_and_bond_orders": "Charges, Wiberg's bond orders (both in intrinsic atomic orbitals) and frontier levels are ωB97M-V's in SMD. Atoms are numbered by their lines in that point's own structure, and angles are in degrees.", "free_energies": "A free energy adds to each method's energy the zero-point and thermal terms of a rigid rotor and harmonic oscillator, with Grimme's free-rotor entropy for soft modes, at 1 mol/L. Each state is the lowest arrangement that was found for it, with no symmetry number or entropy of conformers, so values are for one bond. Changes of conformer and of hydrogen bonds, the moves of protons away from an intermediate's centre or within the reactants' and products' complexes, and a metal's uptake of water are all taken to be fast.", "barriers_and_rates": "The barrier is the largest rise in free energy along the path, from the separate reactants, their complex, or any intermediate that is reached before that rise's top. B3LYP-D4, with estimated thermal terms, judges which minima off the path are so reached. But where such a minimum seemed deep enough to raise the barrier, and its way in lay within about 30 kJ/mol of that top, ωB97M-V at 25 °C settles it for all methods. Every method's barrier is along the path that is lowest by ωB97M-V, which needn't be its own lowest. Rates are Eyring's, with no tunnelling or recrossing. The continuum is that of pure water at 25 °C at every temperature, which is a rough stand-in for a hot or concentrated bath, and its own entropy is counted in the energy. Bringing molecules together costs a gas's entropy here, so a barrier from the separate reactants probably grows too fast with temperature, by roughly 15 kJ/mol in 100 K, and these rates give no reliable activation energy."}, "known_errors": "These calculations missed their check against measurements, in every method. On 31 measured rates of molecules in water, ωB97M-V's barriers are 13 kJ/mol (17%) off on average, which is over a hundredfold in rate. It orders 49 of 53 clearly different pairs of molecules' rates rightly, but its differences are about as far off as the measured ones are large. Against 19 etch rates of Si, Ge and their compounds, each taken as one site's barrier, it's 27 kJ/mol (30%) off, and orders only 16 of 21 clear pairs rightly, so it doesn't predict selectivities. Its 22 activation energies are 30 kJ/mol (51%) too low on average. No molecule tested an oxidation, fluoride's attack on Si, or any bond of Si or Ge but Si–O, and nothing tested HfO₂, ZrO₂, a low-k film or any III–V compound but AlN. In our own tests, three new searches in place of the one, with an earlier and less thorough way of following them up, moved 102 barriers by 4 kJ/mol (6%) on average, 13 of them by over 10, and by at most 26. Converging and vibrating the structures again in a triple-zeta basis on every atom moved 21 smaller cases' barriers by 1.2 kJ/mol (1.4%) on average, and by at most 4. The forces leave out the grid's response. Adding it, on a finer grid, moved 34 structures' free energies by 0.3 kJ/mol on average (0.4% of a typical barrier), and by at most 3.", "separate_reactants": {"about": "The zero of every level is the cluster alone at 1 mol/L, and the etchant together with its waters at 1 mol/L, each in the continuum.", "cluster": {"centre": "Ge6", "centre's_charge": 1.86, "centre's_neighbours": [{"atoms": "Ge6–O5", "group": "O(Ge), which leaves", "length_ang": 1.763, "bond_order": 0.77, "charge": -0.94, "hydrogen_bonds_accepted": 0}, {"atoms": "Ge6–O7", "group": "OH", "length_ang": 1.755, "bond_order": 0.82, "charge": -0.85, "hydrogen_bonds_accepted": 0, "angle_from_the_leaving_atom": 114}, {"atoms": "Ge6–O8", "group": "OH", "length_ang": 1.757, "bond_order": 0.82, "charge": -0.86, "hydrogen_bonds_accepted": 0, "angle_from_the_leaving_atom": 113}, {"atoms": "Ge6–F9", "group": "F", "length_ang": 1.762, "bond_order": 0.62, "charge": -0.57, "hydrogen_bonds_accepted": 0, "angle_from_the_leaving_atom": 105}], "highest_filled_eV": -11.719, "lowest_empty_eV": 0.201}, "etchant_with_its_waters": {"molecules": "H₃PO₄ + 3 H₂O", "highest_filled_eV": -11.023, "imaginary_modes_counted_as_real_per_cm": ["14i"]}}, "mechanism": "associative: the centre takes a new group, and the bond breaks afterwards", "lowest_path_found": [{"point": "the reactants' complex", "molecules": "Ge₂H₅O₆F + H₃PO₄ + 3 H₂O", "free_energy_at_25_C_kJ_per_mol": {"ωB97M-V": 2.4, "PBE0-D3(BJ)": -7.7, "r²SCAN-D4": -9.8, "LC-ωPBE-D3(BJ)": 1.4, "ωB97M-V in C-PCM": 2.5}, "energy_without_thermal_terms_by_ωB97M-V_kJ_per_mol": -75.7, "centre": "Ge6", "centre's_charge": 1.85, "centre's_neighbours": [{"atoms": "Ge6–O5", "group": "O(Ge), which leaves", "length_ang": 1.763, "bond_order": 0.77, "charge": -0.93, "hydrogen_bonds_accepted": 0}, {"atoms": "Ge6–O7", "group": "OH", "length_ang": 1.77, "bond_order": 0.77, "charge": -0.83, "hydrogen_bonds_accepted": 1, "angle_from_the_leaving_atom": 111}, {"atoms": "Ge6–O8", "group": "OH", "length_ang": 1.754, "bond_order": 0.83, "charge": -0.87, "hydrogen_bonds_accepted": 0, "angle_from_the_leaving_atom": 115}, {"atoms": "Ge6–F9", "group": "F", "length_ang": 1.748, "bond_order": 0.65, "charge": -0.56, "hydrogen_bonds_accepted": 0, "angle_from_the_leaving_atom": 105}]}, {"point": "saddle 1", "what": "Between the two ends of its descents, Ge6–O14 forms.", "unstable_mode_per_cm": "51i", "that_mode_mostly_changes": ["Ge6–O14"], "free_energy_at_25_C_kJ_per_mol": {"ωB97M-V": 8.8, "PBE0-D3(BJ)": 3.4, "r²SCAN-D4": -1.7, "LC-ωPBE-D3(BJ)": 10.4, "ωB97M-V in C-PCM": -2.9}, "energy_without_thermal_terms_by_ωB97M-V_kJ_per_mol": -70.8, "centre": "Ge6", "centre's_charge": 1.84, "centre's_neighbours": [{"atoms": "Ge6–O5", "group": "O(Ge), which leaves", "length_ang": 1.752, "bond_order": 0.78, "charge": -0.93, "hydrogen_bonds_accepted": 0}, {"atoms": "Ge6–O7", "group": "OH", "length_ang": 1.779, "bond_order": 0.75, "charge": -0.82, "hydrogen_bonds_accepted": 1, "angle_from_the_leaving_atom": 112}, {"atoms": "Ge6–O8", "group": "OH", "length_ang": 1.756, "bond_order": 0.82, "charge": -0.85, "hydrogen_bonds_accepted": 0, "angle_from_the_leaving_atom": 121}, {"atoms": "Ge6–F9", "group": "F", "length_ang": 1.765, "bond_order": 0.62, "charge": -0.58, "hydrogen_bonds_accepted": 0, "angle_from_the_leaving_atom": 102}, {"atoms": "Ge6–O14", "group": "O(P)", "length_ang": 2.779, "bond_order": 0.08, "charge": -1.01, "hydrogen_bonds_accepted": 1, "angle_from_the_leaving_atom": 82}]}, {"point": "intermediate 1", "what": "an adduct", "molecules": "Ge₂H₇PO₁₀F⁻ + H₃O⁺ + 2 H₂O", "free_energy_at_25_C_kJ_per_mol": {"ωB97M-V": -9.8, "PBE0-D3(BJ)": -13.6, "r²SCAN-D4": -23.7, "LC-ωPBE-D3(BJ)": -8.9, "ωB97M-V in C-PCM": -15.5}, "energy_without_thermal_terms_by_ωB97M-V_kJ_per_mol": -98.7, "centre": "Ge6", "centre's_charge": 1.79, "centre's_neighbours": [{"atoms": "Ge6–O5", "group": "O(Ge), which leaves", "length_ang": 1.793, "bond_order": 0.7, "charge": -0.94, "hydrogen_bonds_accepted": 0}, {"atoms": "Ge6–O7", "group": "OH", "length_ang": 1.802, "bond_order": 0.71, "charge": -0.83, "hydrogen_bonds_accepted": 1, "angle_from_the_leaving_atom": 119}, {"atoms": "Ge6–O8", "group": "OH", "length_ang": 1.801, "bond_order": 0.71, "charge": -0.84, "hydrogen_bonds_accepted": 1, "angle_from_the_leaving_atom": 118}, {"atoms": "Ge6–F9", "group": "F", "length_ang": 1.835, "bond_order": 0.52, "charge": -0.63, "hydrogen_bonds_accepted": 0, "angle_from_the_leaving_atom": 91}, {"atoms": "Ge6–O12", "group": "O(P)", "length_ang": 1.932, "bond_order": 0.45, "charge": -0.97, "hydrogen_bonds_accepted": 0, "angle_from_the_leaving_atom": 90}]}, {"point": "saddle 2", "what": "Between the two ends of its descents, H25 moves from O14 to O5.", "unstable_mode_per_cm": "713i", "that_mode_mostly_changes": ["O14–H25", "O5–H25"], "free_energy_at_25_C_kJ_per_mol": {"ωB97M-V": 16.8, "PBE0-D3(BJ)": 8.2, "r²SCAN-D4": -3.8, "LC-ωPBE-D3(BJ)": 15.2, "ωB97M-V in C-PCM": 20.7}, "energy_without_thermal_terms_by_ωB97M-V_kJ_per_mol": -64.9, "centre": "Ge6", "centre's_charge": 1.79, "centre's_neighbours": [{"atoms": "Ge6–O5", "group": "OH(Ge), which leaves", "length_ang": 1.983, "bond_order": 0.43, "charge": -0.86, "hydrogen_bonds_accepted": 0}, {"atoms": "Ge6–O7", "group": "OH", "length_ang": 1.789, "bond_order": 0.75, "charge": -0.84, "hydrogen_bonds_accepted": 0, "angle_from_the_leaving_atom": 85}, {"atoms": "Ge6–O8", "group": "OH", "length_ang": 1.791, "bond_order": 0.74, "charge": -0.83, "hydrogen_bonds_accepted": 1, "angle_from_the_leaving_atom": 90}, {"atoms": "Ge6–F9", "group": "F", "length_ang": 1.814, "bond_order": 0.54, "charge": -0.62, "hydrogen_bonds_accepted": 0, "angle_from_the_leaving_atom": 178}, {"atoms": "Ge6–O13", "group": "O(P)", "length_ang": 1.823, "bond_order": 0.62, "charge": -0.95, "hydrogen_bonds_accepted": 0, "angle_from_the_leaving_atom": 90}], "other_changing_bonds": [{"atoms": "O5–H25", "length_ang": 1.185, "bond_order": 0.43}, {"atoms": "O14–H25", "length_ang": 1.229, "bond_order": 0.39}]}, {"point": "intermediate 2", "what": "an adduct", "molecules": "Ge₂H₈PO₁₀F + 3 H₂O", "free_energy_at_25_C_kJ_per_mol": {"ωB97M-V": 5.1, "PBE0-D3(BJ)": 2.5, "r²SCAN-D4": -6.8, "LC-ωPBE-D3(BJ)": 7.4, "ωB97M-V in C-PCM": -0.7}, "energy_without_thermal_terms_by_ωB97M-V_kJ_per_mol": -79.5, "centre": "Ge6", "centre's_charge": 1.8, "centre's_neighbours": [{"atoms": "Ge6–O5", "group": "OH(Ge), which leaves", "length_ang": 2.052, "bond_order": 0.36, "charge": -0.8, "hydrogen_bonds_accepted": 0}, {"atoms": "Ge6–O7", "group": "OH", "length_ang": 1.781, "bond_order": 0.76, "charge": -0.83, "hydrogen_bonds_accepted": 0, "angle_from_the_leaving_atom": 82}, {"atoms": "Ge6–O8", "group": "OH", "length_ang": 1.782, "bond_order": 0.76, "charge": -0.83, "hydrogen_bonds_accepted": 1, "angle_from_the_leaving_atom": 89}, {"atoms": "Ge6–F9", "group": "F", "length_ang": 1.801, "bond_order": 0.56, "charge": -0.61, "hydrogen_bonds_accepted": 0, "angle_from_the_leaving_atom": 177}, {"atoms": "Ge6–O13", "group": "O(P)", "length_ang": 1.815, "bond_order": 0.63, "charge": -0.94, "hydrogen_bonds_accepted": 0, "angle_from_the_leaving_atom": 88}]}, {"point": "saddle 3", "what": "Between the two ends of its descents, Ge6–O5 breaks.", "unstable_mode_per_cm": "34i", "that_mode_mostly_changes": ["O5–Ge6"], "free_energy_at_25_C_kJ_per_mol": {"ωB97M-V": 34.5, "PBE0-D3(BJ)": 27.9, "r²SCAN-D4": 21.2, "LC-ωPBE-D3(BJ)": 35.3, "ωB97M-V in C-PCM": 43.7}, "energy_without_thermal_terms_by_ωB97M-V_kJ_per_mol": -51.0, "centre": "Ge6", "centre's_charge": 1.84, "centre's_neighbours": [{"atoms": "Ge6–O5", "group": "OH(Ge), which leaves", "length_ang": 2.774, "bond_order": 0.07, "charge": -0.86, "hydrogen_bonds_accepted": 0}, {"atoms": "Ge6–O7", "group": "OH", "length_ang": 1.759, "bond_order": 0.8, "charge": -0.82, "hydrogen_bonds_accepted": 1, "angle_from_the_leaving_atom": 79}, {"atoms": "Ge6–O8", "group": "OH", "length_ang": 1.764, "bond_order": 0.8, "charge": -0.82, "hydrogen_bonds_accepted": 1, "angle_from_the_leaving_atom": 72}, {"atoms": "Ge6–F9", "group": "F", "length_ang": 1.759, "bond_order": 0.63, "charge": -0.57, "hydrogen_bonds_accepted": 0, "angle_from_the_leaving_atom": 172}, {"atoms": "Ge6–O13", "group": "O(P)", "length_ang": 1.764, "bond_order": 0.72, "charge": -0.94, "hydrogen_bonds_accepted": 0, "angle_from_the_leaving_atom": 81}]}, {"point": "the products' complex", "molecules": "GeH₃PO₆F⁻ + GeH₄O₄ + H₃O⁺ + 2 H₂O", "free_energy_at_25_C_kJ_per_mol": {"ωB97M-V": 25.7, "PBE0-D3(BJ)": 10.5, "r²SCAN-D4": 7.6, "LC-ωPBE-D3(BJ)": 23.7, "ωB97M-V in C-PCM": 38.5}, "energy_without_thermal_terms_by_ωB97M-V_kJ_per_mol": -62.1, "centre": "Ge6", "centre's_charge": 1.86, "centre's_neighbours": [{"atoms": "Ge6–O5", "group": "OH(Ge), which leaves", "length_ang": 3.43, "bond_order": 0, "charge": -0.85, "hydrogen_bonds_accepted": 1}, {"atoms": "Ge6–O7", "group": "OH", "length_ang": 1.755, "bond_order": 0.81, "charge": -0.84, "hydrogen_bonds_accepted": 1}, {"atoms": "Ge6–O8", "group": "OH", "length_ang": 1.746, "bond_order": 0.85, "charge": -0.86, "hydrogen_bonds_accepted": 0}, {"atoms": "Ge6–F9", "group": "F", "length_ang": 1.748, "bond_order": 0.65, "charge": -0.56, "hydrogen_bonds_accepted": 0}, {"atoms": "Ge6–O13", "group": "O(P)", "length_ang": 1.784, "bond_order": 0.69, "charge": -0.94, "hydrogen_bonds_accepted": 0}]}], "barrier": {"at_25_C_kJ_per_mol": {"ωB97M-V": 44.4, "PBE0-D3(BJ)": 41.5, "r²SCAN-D4": 45.0, "LC-ωPBE-D3(BJ)": 44.2, "ωB97M-V in C-PCM": 59.2}, "range_over_the_methods_kJ_per_mol": 17.7, "that_range_as_percent_of_ωB97M-V's_barrier": 40, "by_ωB97M-V_it_runs": "from intermediate 1 to saddle 3", "its_parts_by_ωB97M-V_kJ_per_mol": {"energy_in_a_vacuum": 71.7, "the_continuum": -24.0, "zero_point_energy": -2.3, "thermal_enthalpy": -0.1, "minus_T_times_entropy": -1.0}, "the_same_rise_by_the_structures'_B3LYP-D4_kJ_per_mol": 38.5}, "rates": [{"celsius": 25, "barrier_by_ωB97M-V_kJ_per_mol": 44.4, "log10_of_the_rate_per_second_with_1_mol_per_L_of_etchant": {"ωB97M-V": 5.0, "PBE0-D3(BJ)": 5.5, "r²SCAN-D4": 4.9, "LC-ωPBE-D3(BJ)": 5.0, "ωB97M-V in C-PCM": 2.4}, "log10_of_the_dilute_rate_constant_from_the_separate_reactants_by_ωB97M-V_L_per_mol_s": 6.7}, {"celsius": 80, "barrier_by_ωB97M-V_kJ_per_mol": 48.5, "log10_of_the_rate_per_second_with_1_mol_per_L_of_etchant": {"ωB97M-V": 5.7, "PBE0-D3(BJ)": 6.7, "r²SCAN-D4": 6.2, "LC-ωPBE-D3(BJ)": 5.6, "ωB97M-V in C-PCM": 4.1}}, {"celsius": 160, "barrier_by_ωB97M-V_kJ_per_mol": 68.9, "log10_of_the_rate_per_second_with_1_mol_per_L_of_etchant": {"ωB97M-V": 4.6, "PBE0-D3(BJ)": 5.4, "r²SCAN-D4": 6.3, "LC-ωPBE-D3(BJ)": 4.6, "ωB97M-V in C-PCM": 3.5}}], "net_reaction": {"about": "That bond's reaction with the neutral reagent, between separate molecules in the continuum with no explicit water, each at 1 mol/L but for water, which is pure. Against eight measured equilibria, ωB97M-V's net reactions are 28 kJ/mol (109%) too favourable for the four in which HF replaces a borate's OH, and 6 (47%) off on average for the rest.", "smiles": "O=P(O)(O)O + [OH][Ge]([OH])([OH])[O][Ge]([OH])([OH])[F] >> O=P(O)(O)[O][Ge]([OH])([OH])[F] + [OH][Ge]([OH])([OH])[OH]", "free_energy_at_25_C_kJ_per_mol": {"ωB97M-V": 3.2, "PBE0-D3(BJ)": 2.2, "r²SCAN-D4": 2.9, "LC-ωPBE-D3(BJ)": 2.5, "CCSD(T)": 3.0, "ωB97M-V in C-PCM": 5.7}, "energy_without_thermal_terms_by_ωB97M-V_kJ_per_mol": 3.2}, "starts_in_the_search": 10673, "series": ["Ge–OGe(OH)₃, with OH or F on the centre, in which what changes is the number of F groups on the centre", "M(OH)₂F–OM(OH)₃, in which what changes is the element M", "Ge(OH)₂F–OGe(OH)₃ with each etchant"], "structures_ang": {"the separate cluster": ["O -2.410 1.305 -0.679", "Ge -1.306 -0.068 -0.592", "O -0.067 -0.122 -1.870", "O -2.425 -1.432 -0.581", "O -0.328 -0.014 0.893", "Ge 1.420 -0.053 1.120", "O 2.001 1.114 2.296", "O 2.321 0.179 -0.370", "F 1.769 -1.657 1.758", "H -1.946 2.159 -0.701", "H -0.418 -0.167 -2.775", "H -1.972 -2.291 -0.551", "H 1.644 0.965 3.189", "H 1.718 0.082 -1.139"], "the reactants' complex": ["O -1.488 -0.477 -1.749", "Ge -2.382 0.472 -0.530", "O -4.006 0.945 -1.027", "O -1.402 1.888 -0.154", "O -2.685 -0.555 0.895", "Ge -1.524 -1.357 1.953", "O -0.595 -2.580 1.073", "O -0.439 -0.282 2.815", "F -2.495 -2.136 3.180", "O 3.237 0.154 -0.406", "P 1.735 -0.174 -0.224", "O 1.123 -0.169 -1.673", "O 1.783 -1.655 0.300", "O 0.974 0.739 0.697", "O 3.904 2.582 -0.594", "O -1.769 -3.146 -1.288", "O 1.882 3.339 1.024", "H -1.650 -1.453 -1.663", "H -4.009 1.516 -1.813", "H -0.501 1.595 0.131", "H -1.050 -2.872 0.234", "H 0.156 0.161 2.155", "H 3.508 1.153 -0.528", "H 0.119 -0.280 -1.721", "H 0.902 -2.042 0.587", "H 3.212 3.006 -0.017", "H 3.767 2.949 -1.482", "H -1.287 -3.748 -1.878", "H -2.676 -3.492 -1.252", "H 1.512 2.427 1.009", "H 2.146 3.493 1.945"], "saddle 1": ["O -3.837 0.149 -1.335", "Ge -2.276 0.302 -0.517", "O -2.113 1.913 0.174", "O -1.062 -0.082 -1.754", "O -2.218 -0.992 0.702", "Ge -1.538 -1.191 2.304", "O -0.534 -2.654 2.440", "O -0.885 0.187 3.175", "F -2.962 -1.570 3.276", "O 2.970 -0.877 -0.158", "P 1.535 -1.302 0.261", "O 0.774 -1.769 -1.031", "O 1.799 -2.591 1.124", "O 0.753 -0.279 1.023", "O 3.123 0.564 -2.248", "O 0.720 1.859 -2.204", "O 0.551 2.329 0.443", "H -4.591 0.164 -0.722", "H -1.165 2.155 0.346", "H -0.478 0.694 -1.997", "H -1.042 -3.471 2.289", "H -0.062 0.463 2.729", "H 3.039 -0.299 -1.016", "H 0.027 -1.150 -1.328", "H 1.003 -2.782 1.693", "H 2.263 1.052 -2.327", "H 3.184 0.014 -3.044", "H 0.531 2.600 -2.799", "H 0.722 2.229 -1.285", "H 1.008 2.928 1.052", "H 0.761 1.404 0.730"], "intermediate 1": ["O 0.504 -2.103 -0.575", "Ge -0.736 -1.398 -1.622", "O -1.347 -2.617 -2.757", "O 0.127 -0.236 -2.675", "O -2.125 -0.734 -0.758", "Ge -2.151 0.593 0.447", "O -2.408 2.283 -0.122", "O -1.752 0.180 2.154", "F -3.948 0.354 0.731", "O -0.025 3.336 -0.240", "P 0.764 1.979 -0.052", "O -0.256 0.858 0.182", "O 1.800 2.131 1.017", "O 1.482 1.649 -1.423", "O 2.611 -0.181 1.758", "O 0.387 -1.488 2.097", "O 3.020 -0.989 -0.634", "H 0.378 -1.913 0.392", "H -1.953 -3.249 -2.336", "H -0.394 0.035 -3.449", "H -3.324 2.584 -0.016", "H -0.407 -0.908 2.232", "H -1.013 3.175 -0.257", "H -2.549 -0.095 2.636", "H 2.321 0.785 1.555", "H 2.916 -0.157 -1.127", "H 1.760 -0.683 1.998", "H 0.329 -2.199 2.753", "H 2.149 -1.444 -0.747", "H 0.967 0.998 -1.988", "H 2.872 -0.546 0.826"], "saddle 2": ["O 2.043 1.190 -2.389", "Ge 0.323 1.192 -2.034", "O -0.480 1.367 -3.594", "O 0.029 2.560 -0.906", "O -0.136 -0.343 -1.219", "Ge -1.929 -0.588 -0.408", "O -2.415 0.769 -1.468", "O -1.868 -2.333 -0.805", "F -3.584 -0.764 0.312", "O -0.054 -1.693 2.864", "P 0.165 -0.483 1.888", "O 0.634 0.700 2.682", "O -1.233 -0.175 1.225", "O 1.115 -0.912 0.746", "O 3.205 0.755 0.079", "O -1.187 -3.673 1.594", "O 1.629 2.484 1.188", "H 2.582 1.045 -1.573", "H -1.441 1.262 -3.476", "H -0.911 2.630 -0.663", "H -3.330 1.052 -1.313", "H -1.102 -2.531 -1.369", "H -0.493 -2.497 2.419", "H 4.126 0.565 0.318", "H 0.591 -0.656 -0.336", "H 2.385 1.939 0.783", "H 2.657 -0.002 0.394", "H -1.991 -3.995 2.029", "H -1.491 -3.277 0.745", "H 0.971 2.595 0.428", "H 1.189 1.815 1.858"], "intermediate 2": ["O 2.058 1.312 -2.384", "Ge 0.334 1.270 -2.090", "O -0.442 1.354 -3.667", "O -0.081 2.580 -0.958", "O -0.093 -0.329 -1.312", "Ge -1.909 -0.601 -0.397", "O -2.377 0.721 -1.494", "O -1.810 -2.341 -0.767", "F -3.528 -0.764 0.375", "O -0.072 -1.677 2.877", "P 0.237 -0.552 1.842", "O 0.684 0.643 2.725", "O -1.126 -0.138 1.174", "O 1.233 -0.955 0.789", "O 3.236 0.750 -0.013", "O -1.291 -3.636 1.712", "O 1.594 2.539 1.308", "H 2.579 1.126 -1.556", "H -1.405 1.249 -3.576", "H -1.030 2.563 -0.738", "H -3.288 1.024 -1.351", "H -1.050 -2.547 -1.338", "H -0.555 -2.485 2.469", "H 4.151 0.447 0.084", "H 0.601 -0.630 -0.636", "H 2.353 2.076 0.886", "H 2.658 0.028 0.329", "H -2.138 -3.855 2.132", "H -1.527 -3.276 0.827", "H 0.954 2.648 0.568", "H 1.049 1.456 2.179"], "saddle 3": ["O 2.164 1.401 -2.408", "Ge 0.444 1.154 -2.113", "O -0.332 1.410 -3.678", "O -0.041 2.398 -0.906", "O 0.067 -0.477 -1.522", "Ge -2.274 -0.549 -0.035", "O -2.551 0.878 -1.027", "O -2.001 -2.155 -0.712", "F -3.767 -0.836 0.850", "O -0.152 -1.618 2.901", "P 0.221 -0.459 1.896", "O 0.696 0.723 2.700", "O -1.170 -0.012 1.231", "O 1.148 -0.959 0.813", "O 3.169 0.708 0.077", "O -1.116 -3.685 1.582", "O 1.612 2.484 1.146", "H 2.682 1.160 -1.602", "H -1.298 1.305 -3.638", "H -0.984 2.292 -0.676", "H -3.122 0.716 -1.797", "H -1.249 -2.107 -1.334", "H -0.518 -2.443 2.445", "H 4.063 0.480 0.375", "H 0.593 -0.701 -0.698", "H 2.366 1.933 0.745", "H 2.563 -0.019 0.375", "H -1.890 -4.087 2.009", "H -1.457 -3.301 0.747", "H 0.930 2.540 0.400", "H 1.205 1.825 1.855"], "the products' complex": ["O 2.675 0.500 -2.269", "Ge 1.136 -0.359 -2.271", "O 0.979 -0.966 -3.923", "O -0.141 0.829 -1.858", "O 1.097 -1.732 -1.142", "Ge -2.083 -1.730 0.144", "O -2.420 -0.268 -0.768", "O -1.283 -2.957 -0.806", "F -3.568 -2.461 0.705", "O 0.090 -0.707 3.663", "P -0.043 -0.409 2.104", "O -0.475 1.035 2.003", "O -1.247 -1.366 1.677", "O 1.206 -0.799 1.363", "O 2.861 1.138 0.427", "O -2.941 1.639 0.963", "O 0.595 2.346 0.122", "H 2.913 0.772 -1.352", "H 0.124 -1.395 -4.089", "H -0.979 0.407 -1.538", "H -2.689 0.496 -0.163", "H -0.371 -2.633 -1.044", "H 0.430 -1.592 3.880", "H 3.589 1.422 1.001", "H 1.171 -1.419 -0.194", "H 1.564 2.061 0.229", "H 2.398 0.389 0.884", "H -2.901 2.535 0.595", "H -2.086 1.513 1.440", "H 0.275 1.839 -0.701", "H 0.124 1.869 0.915"]}, "run_times": ["search by a learned potential (OrbMol-v2) plus a model of solvation (31 atoms): 857 s on 32 vCPUs (AMD EPYC).", "convergence of saddles, with the descents to their ends, by B3LYP-D4 in C-PCM water, in PySCF, 3 runs (31 atoms): 1,517 to 2,011 s each on 16 vCPUs (AMD EPYC).", "relaxation of the lowest candidates by B3LYP-D4 in C-PCM water, in PySCF, 4 runs (31 atoms): 668 to 772 s each on 16 vCPUs (AMD EPYC).", "vibrations by B3LYP-D4 in C-PCM water, in PySCF, 7 runs (31 atoms): 1,370 to 2,359 s each on 32 vCPUs (AMD EPYC, Intel Xeon).", "search by a learned potential (OrbMol-v2) plus a model of solvation, 3 runs (13 to 17 atoms): 101 to 428 s each on 16 vCPUs (AMD EPYC, Intel Xeon).", "relaxation of the lowest candidates by B3LYP-D4 in C-PCM water, in PySCF, 2 runs (13 to 14 atoms): 239 to 251 s each on 8 vCPUs (AMD EPYC, Intel Xeon).", "vibrations by B3LYP-D4 in C-PCM water, in PySCF, 3 runs (13 to 17 atoms): 180 to 212 s each on 16 vCPUs (AMD EPYC, Intel Xeon).", "relaxation of the lowest candidates by B3LYP-D4 in C-PCM water, in PySCF, 3 runs (8 to 17 atoms): 66 to 276 s each on 4 vCPUs (AMD EPYC, Intel Xeon).", "search by a learned potential (OrbMol-v2) plus a model of solvation, 2 runs (8 to 9 atoms): 161 to 198 s each on 4 vCPUs (AMD EPYC, Intel Xeon).", "vibrations by B3LYP-D4 in C-PCM water, in PySCF, 2 runs (8 to 9 atoms): 79 to 126 s each on 4 vCPUs (AMD EPYC).", "def2-TZVPD single points in PySCF, in four functionals in SMD water, and in ωB97M-V also in C-PCM and a vacuum, 7 runs (31 atoms): 587 to 944 s each on 16 vCPUs (AMD EPYC, Intel Xeon).", "def2-TZVPD single points in PySCF, in four functionals in SMD water, and in ωB97M-V also in C-PCM and a vacuum, 5 runs (8 to 17 atoms): 103 to 388 s each on 4 vCPUs (AMD EPYC)."]}